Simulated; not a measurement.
{"film": "amorphous In–Ga–Zn oxide (In:Ga:Zn = 4:2:3)", "defect": "two H in an oxygen vacancy", "method": "Plane-wave PAW DFT in VASP 6.6.1, with the potentials In_d, Ga_d_GW, Zn, O and H, at 450 eV, in a periodic amorphous cell of about 72 metal atoms, made self-consistent at the one k-point (¼, ¼, ¼). Each run begins with a rough one in PBEsol, which in a charged cell gives a BRMIX warning, as it starts from neutral atoms. Every run is a single point at a structure that r²SCAN relaxed in our DFT code, in a cell that a learned potential had quenched. A defect's structure is a minimum from a search about one site. It needn't be the lowest there, nor its charge the stable one. The cell has one defect for about 100 O, and a uniform background cancels any charge. Its O are matched to the perfect film's by the least movement, which also names any vacant site, and a distance from the defect is from the nearest of that site and its H. r²SCAN and LAK are meta-GGAs, and HSE06 is a screened hybrid. A shift is a core electron's binding energy, as XPS sees it, less its element's mean in the perfect cell. An initial-state shift has no hole, and is that of the depth of r²SCAN's 1s level, for the metals too. A shift with the hole comes from the cost in total energy of taking an electron from one atom's O 1s, In 3d, Ga 2p or Zn 2p shell and out of the cell, while the valence electrons relax, without spin, and the atoms and the other core electrons are held. That cost less the 1s level's depth is set against its mean over eight O, or two atoms of that metal, drawn at random from the perfect cell, and the difference is added to the initial-state shift. A defect's cell is aligned with the perfect one on the levels of the half of the atoms that lie furthest from the defect. The atoms described are any hydroxyl's O, the nearest metal to any H on metal and, where electrons are trapped, the nearby metal or pair of metals whose spheres gain most s electrons in r²SCAN. Beside an H, those must also match the metals that hold the electrons in our DFT code. If that leaves no O or no metal, the most changed one is added, which is that within 4 Å whose 1s level the defect moves most, up or down. In, Ga and Zn count as bonded to O within 2.65, 2.35 and 2.5 Å, and to H within 2.45, 2.2 and 2.25, and H to O within 1.3.", "film's_making": "The film is modelled by 6 cubic, periodic and stoichiometric cells of 168 atoms, with no surface and no hydrogen of their own. A learned potential cooled each from a melt, at 10 K/ps from 1,900 to 700 K, at no pressure. 2 more of this film's cells were dropped for beginning to crystallise. r²SCAN relaxed the cells to zero pressure, though a cube keeps a shear stress of about 1 GPa, and aged them: it put a vacancy (neutral, and +2) or a proton at each O, or a hydride beside each metal atom, relaxed, undid that and relaxed again, and kept any form that was over 0.04 eV lower with no O–O or metal–metal bond. A wider search can still find lower ones. A sputtered or ALD film isn't made so, and its structure may differ.", "known_errors": "An initial-state shift can have the wrong sign beside a defect: in our first 450 or so defects, r²SCAN's hole added 0.4 to 1.0 eV at a hydroxyl, and took 0.3 to 1.0 eV from a metal with trapped electrons, 0.2 ± 0.1 from a hydride's metal and 0.1 ± 0.2 from an O beside a vacancy. Beside a charged defect that was alone, with no free carriers, the shifts would be roughly 0.2 eV higher for each positive charge and lower for each negative one, which can be 100% of them, and that isn't added. The few drawn atoms leave the zero of the shifts with a hole unsure by about 0.04 eV, or 8% of a shift of 0.5 eV. In five defects' cells, a cutoff of 600 eV or four k-points moved r²SCAN's shifts by at most 0.01 eV, or 2% of their mean size. Between gases, such shifts were within about 5% of those of PySCF with all electrons, though each metal had only two or three gases. No larger cell was tried, and no second code has repeated a film.", "lab_check": "Against hydroxyls' measured O 1s shifts in eight crystalline hydroxides and oxyhydroxides, r²SCAN's were 14% (0.16 eV) off on average, mostly too small, which passes our bar of 25%. LAK's and HSE06's were 12% off. In amorphous InGaZnO₄, ZnGa₂O₄ and ZnAl₂O₄, seven separations of O 1s from a metal's line, less the same in that metal's own oxide, were 92% (0.23 eV) off in r²SCAN, which misses that bar, though the sources themselves scatter by 0.1 to 0.3 eV. The shifts of metal–metal bonds in GaSe and InSe had the right sign and were 33% too small, but are too few for a test. No shift at a vacancy or a hydride was checked.", "series": "XPS shifts: pairs of H in oxygen vacancies in amorphous In–Ga–Zn oxide (In:Ga:Zn = 4:2:3)", "cell": {"name": "cell 5, site 72", "atoms_with_no_defect": "In32 Ga16 Zn24 O96", "side_Å": 12.91, "film's_density_g/cm³": 6.04}, "charge": "+2", "hydrogen_is": "one H on metal and a hydroxyl", "metals_about_the_vacant_site_in_the_perfect_film": "In3", "atoms_within_4_Å_of_the_defect_or_described_below,_by_their_numbers_in_this_cell,_xyz_in_Å": "the vacant site: -0.44 0.97 0.06; H 167: 0.00 0.00 0.00; H 168: 2.91 1.70 2.28; O 120: 2.17 1.92 1.68; In 12: 1.58 0.77 -0.37; O 74: 4.24 1.97 3.88; In 1: -0.76 -1.67 1.31; O 83: 0.97 2.85 -0.60; O 111: -2.16 -1.16 -0.17; In 11: -1.12 3.32 -0.25; In 18: 0.57 2.66 2.94; O 110: 5.05 2.67 1.12; In 26: 3.23 3.31 0.16; O 138: -2.53 2.15 -1.22; O 124: 0.82 -1.02 2.44; Zn 67: -1.11 -1.90 -1.70; Zn 62: -2.78 0.29 -1.35; Ga 33: 5.45 2.95 2.85; O 122: 2.75 -0.87 0.20; O 100: -1.04 1.33 2.92; In 21: 2.87 -1.35 2.24; O 85: 1.15 1.35 4.76; O 116: 1.33 1.02 -2.56; In 0: 2.76 2.68 5.26; Ga 40: 5.08 0.30 4.09; O 147: 1.69 4.12 3.97; O 155: 3.64 -0.85 4.20; O 130: -1.57 -0.40 -2.86; O 128: 3.63 1.53 -0.99; O 115: -0.48 3.96 1.67; O 136: 6.07 0.45 2.56; O 142: 0.55 -3.42 0.54; Ga 36: -0.09 0.37 -3.56; O 75: 0.56 -2.69 -2.31; O 90: 2.50 5.06 0.96; O 145: 4.82 4.71 3.05; In 4: 0.87 3.14 -2.73; In 29: 5.75 1.32 -0.31; O 127: -0.92 4.23 -2.19", "atoms": [{"line": "O 1s of atom 120", "is": "a hydroxyl's O", "neighbours_(and_how_many_O_each_metal_has)": "In at 2.17 Å (5 O), In at 2.32 Å (6 O), In at 2.43 Å (5 O); H at 0.977 Å", "from_the_defect_Å": 0.98, "in_the_perfect_film": "In at 2.06 Å (5 O), In at 2.17 Å (6 O), In at 2.25 Å (6 O)", "moved_from_there_Å": 0.24, "initial-state_shift_in_r²SCAN_eV": 1.01, "of_which_the_change_from_the_perfect_film_eV": 1.48, "shift_with_the_hole_eV": {"r²SCAN": 1.58, "LAK": 1.77, "HSE06": 1.6}}, {"line": "In 3d of atom 12", "is": "the nearest metal to an H on metal", "neighbours": "O at 2.09, 2.18, 2.22, 2.27 and 2.43 Å; H at 1.80 Å; nearest metal In at 3.08 Å", "from_the_defect_Å": 1.8, "in_the_perfect_film": "O at 2.10, 2.10, 2.17, 2.21, 2.21 and 2.32 Å; nearest metal In at 2.93 Å", "moved_from_there_Å": 0.17, "initial-state_shift_in_r²SCAN_eV": 0.25, "of_which_the_change_from_the_perfect_film_eV": 0.67, "shift_with_the_hole_eV": {"r²SCAN": 0.08, "LAK": 0.08, "HSE06": 0.07}}], "other_atoms_within_4_Å": {"columns": "the atom (and its neighbours), its distance from the defect in Å, its initial-state shift in r²SCAN, and the change in that from the perfect film, in eV", "rows": ["O 74 (InGa2) 2.10 0.11 0.11", "In 1 (5 O and 1 H, was 5 O) 2.25 0.80 0.40", "O 83 (In4) 2.44 -0.02 0.70", "O 111 (InZn3) 2.46 0.43 -0.10", "In 11 (5 O, was 6 O) 2.47 0.29 0.20", "In 18 (5 O) 2.62 0.24 0.06", "O 110 (In2Ga) 2.62 -0.48 0.01", "In 26 (6 O) 2.69 -0.34 0.30", "O 138 (In2Zn, was In2Zn2) 2.73 0.01 0.09", "O 124 (In3) 2.77 -0.03 0.15", "Zn 67 (4 O) 2.77 0.34 0.08", "Zn 62 (4 O) 2.82 -0.04 0.07", "Ga 33 (4 O) 2.88 0.12 0.03", "O 122 (In2Ga) 2.89 -0.04 -0.01", "O 100 (In3, was In4) 2.94 -0.12 -0.48", "In 21 (5 O) 3.05 0.17 -0.05", "O 85 (In4) 3.06 -0.10 -0.03", "O 116 (In2GaZn) 3.07 0.37 0.08", "In 0 (6 O) 3.13 -0.46 -0.13", "Ga 40 (4 O) 3.15 0.13 0.01", "O 147 (In3Zn) 3.19 0.34 0.04", "O 155 (In2Ga) 3.27 0.37 0.00", "O 130 (GaZn3) 3.29 0.13 0.13", "O 128 (In3Zn) 3.35 -0.11 0.25", "O 115 (In2Ga) 3.39 0.22 0.10", "O 136 (GaZn2) 3.41 -0.33 -0.05", "O 142 (InGaZn2, was GaZn2) 3.51 0.77 0.86", "Ga 36 (4 O) 3.58 0.15 0.04", "O 75 (In2Zn2) 3.59 0.06 0.12", "O 90 (In3Zn) 3.64 -0.09 0.11", "O 145 (In3Ga) 3.65 0.06 -0.21", "In 4 (5 O) 3.77 0.34 0.20", "In 29 (5 O) 3.86 -0.08 0.01", "O 127 (In2GaZn) 4.00 0.45 0.24"]}, "initial-state_shifts_in_r²SCAN_of_the_cell's_94_O_other_than_a_hydroxyl's": {"mean_change_from_the_perfect_film_of_the_21_within_4_Å_eV": 0.1, "greatest_eV": {"here": 1.47, "at_the_same_sites_in_the_perfect_film": 1.41}, "number_over_+0.8_eV": {"here": 2, "at_the_same_sites_in_the_perfect_film": 3}}, "rough_addition_to_the_shifts_beside_the_defect_if_it_were_alone,_with_no_background_or_free_carriers,_as_a_point_charge_in_the_film's_calculated_static_permittivity_eV": 0.4, "mean_seconds_for_one_hole_on_16_vCPUs,_with_the_last_two_starting_from_r²SCAN's_orbitals": {"the start in PBEsol": 254, "r²SCAN": 449, "LAK": 520, "HSE06": 2855}, "run_times": ["r²SCAN ground state, with core levels and field gradients, in VASP, 2 runs (168 to 169 atoms): 657 to 858 s each on 16 vCPUs (AMD EPYC, Intel Xeon).", "single points with a core hole in r²SCAN, then LAK, then HSE06, in VASP, 2 runs (169 atoms): 3,838 to 4,321 s each on 16 vCPUs (AMD EPYC).", "LAK ground state, with core levels and field gradients, in VASP (169 atoms): 668 s on 16 vCPUs (Intel Xeon).", "HSE06 ground state, with core levels and field gradients, in VASP (169 atoms): 3,328 s on 16 vCPUs (Intel Xeon)."]}